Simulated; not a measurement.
{"formula": "NaCo2Mo2O10H3", "space_group": "C2/m", "property": "surface energy and band edges", "of": {"face": "(1 1 0)", "terminations": ["Na (out of NaCoH), with O at 1.19 Å beneath it as cut", "H, with O at 0.17 Å, CoH (out of NaCoH) at 0.90 Å and O at 1.64 Å beneath it as cut"]}, "method": {"name": "r²SCAN+U (U = 2.3 eV on Co and 2.7 eV on Mo) on a slab", "program": "dft", "known_error": "Magnets with a gap are untested, and on ten faces of other crystals ionisation energies were on average 0.8 eV too low in r²SCAN and 0.4 eV off in HSE06, and up to 1.7 and 1.1 too low. No slab in those tests had a U."}, "notes": ["The slab was started in the crystal's magnetic order, and no other was tried at the face.", "The band edges are the crystal's own, and leave out the face's states in the gap, which either side may hold.", "The moments are sizes, for each element's outermost atoms, however deep those lie. Each is within a sphere whose radius is about 0.4 of its atom's shortest bond, so a change in that bond at the face changes the value by that alone.", "The cut isn't flat, but goes round some atoms.", "The cut breaks 7.5 Co–O (2.09 to 2.11 Å) and 7.5 Na–O (2.44 to 2.49 Å) bonds per nm², besides 2.5 H···O (1.78 Å) hydrogen bonds, for the two new faces together.", "The slab's two sides differ, so its energy and stress are their means, and any pair of numbers is in the order of the terminations.", "The slab is bare and stoichiometric. A learned potential (PET-OMat) chose its cut and starting positions, from which r²SCAN+U relaxed it, with its middle held. A reconstruction may have been missed.", "The remaining notes are on the crystal's structure and ground state.", "In our tests on oxides, the gap in r²SCAN with a U missed measured ones by 0.5 eV on average, and was about as often too wide as too narrow.", "r²SCAN+U can choose the wrong magnetic order, or give one to a crystal that really has none."], "caution": "Some of these results are doubtful; see the notes after them.", "structure": {"cell": {"a": 9.272, "b": 6.355, "c": 7.626, "beta": 115.71}, "sites": [["Na", "2a", 0, 0, 0], ["Co", "4f", 0.25, 0.25, 0.5], ["Mo", "4i", 0.4192, 0, 0.212], ["O", "4i", 0.1453, 0, 0.5812], ["O", "4i", 0.2617, 0, 0.9812], ["O", "4i", 0.3307, 0, 0.3832], ["O", "8j", 0.0398, 0.2742, 0.2409], ["H", "2c", 0, 0, 0.5], ["H", "4i", 0.178, 0, 0.7217]], "relaxed_in": "r²SCAN+U (U = 2.3 eV on Co and 2.7 eV on Mo)", "starting_structure": "a calculated one from the Open Quantum Materials Database", "slab": {"atoms": 144, "thickness_A": 20.2, "surface_cell": {"a": 7.63, "b": 11.1, "gamma": 108.9}}}, "values": {"mean_surface_energy_J_per_m2": 0.55, "ionisation_energy_eV": [5.59, 5.37], "electron_affinity_eV": [2.39, 2.17], "filled_surface_states_above_valence_top_eV": 0.14, "empty_surface_states_below_conduction_bottom_eV": 0.34, "mean_tensile_surface_stress_averaged_over_directions_N_per_m": -0.4, "outer_atoms_move_out_from_slab_middle_A": [{"Na": -0.55}, {"H": -0.03}], "moment_within_spheres_of_topmost_atoms_μB": [{"Co": 2.55}, {"Co": 2.49}], "their_moment_within_spheres_in_the_crystal_μB": [{"Co": 2.62}, {"Co": 2.62}]}, "ground_state": {"method": "r²SCAN+U", "program": "dft", "energy_above_hull_meV_per_atom": 0, "magnetic_order": "antiferromagnetic"}, "notes_on_the_results": {"notes": ["A calculation of the band edges in HSE06 failed.", "In the slab's middle, the orbitals that have a U started from the crystal's own filling. Near its faces they went on from a thinner slab's, which had started from that too. The free atoms were slightly shaken. Some or all of the outer Co ions ended in another filling than the crystal's. The outer ions' other fillings weren't searched, and one may lie lower."]}, "run_times": {"this_property": ["The learned potential PET-OMat, first guess at the structure, which DFT may not use (36 atoms): 11 s on 4 vCPUs (AMD EPYC).", "The learned potential PET-OMat, screening and relaxations of candidate slabs, 6 runs: from 11 s (at most 96 atoms) to 21 min (at most 200 atoms, 9 faces) on 16 vCPUs, summing to 36 min.", "r²SCAN+U relaxation in a fixed cell, 6 runs (spin-polarised): from 60 s (36 atoms, 30 k-points, 7 steps) to 6.4 min (144 atoms, 6 k-points, cell with vacuum, 8 steps) on 16 vCPUs (AMD EPYC), summing to 20 min.", "r²SCAN+U single point, 11 runs (spin-polarised): from 13 s (36 atoms, 54 k-points) to 18 min (180 atoms, 9 k-points, cell with vacuum) on 16 vCPUs (AMD EPYC), summing to 32 min.", "r²SCAN+U single point with band energies, 4 runs (spin-polarised): from 10 s (36 atoms, 18 k-points, bands at 1 k-point) to 6.2 min (144 atoms, 6 k-points, bands at 17 k-points, cell with vacuum) on 16 vCPUs (AMD EPYC), summing to 13 min.", "HSE06 single point with band energies (36 atoms, 18 k-points, bands at 1 k-point, spin-polarised): 76 s on 16 vCPUs (AMD EPYC).", "HSE06 single point, unfinished (72 atoms, 4 k-points, spin-polarised, cell with vacuum): 20 h on 16 vCPUs (AMD EPYC).", "HSE06 single point, unfinished (108 atoms, 4 k-points, spin-polarised, cell with vacuum): 5.0 h on 32 vCPUs (AMD EPYC).", "r²SCAN+U single point, out of memory (180 atoms, 36 k-points, spin-polarised, cell with vacuum): 99 s on 32 vCPUs (AMD EPYC).", "Together these used 508 vCPU-hours.", "These runs were for 3 cuts of its faces together."]}}